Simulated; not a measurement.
{"formula": "Sc5HfIr6", "space_group": "Immm", "property": "orbital make-up of the electronic states", "method": {"name": "r²SCAN, with Löwdin's projections of the states", "program": "our DFT code", "known_error": "In our tests on 61 crystals, our DFT code and VASP agreed within 0.05 eV on a centre and 1 point on a share nine times in ten, but another choice of orbitals often changes a share by 10 to 60% of itself, and typically moves a centre by 0.1 eV, or by 0.3 for an early metal's d and 0.7 for a metal's p."}, "notes": ["Our DFT code projects the states on free atoms' orbitals, made orthogonal by Löwdin's method, and our own script averages over energy, so counts and shares are approximate.", "A shell's centre is the mean energy of the middle 80% of its filled states, over all its element's atoms, and its marks are the means around their 10% and 90% points. Its count includes its share of the bonds, so a formally empty shell has one too.", "Energies are from the Fermi level, and states are counted down to −12 eV, or −17 for Sc 3d and Hf 5d. A shell may have gaps between its marks, so its centre is a mean and needn't be a level. Weight in a distant band can pull a mark far out, and the centre too.", "Densities of states are of both spins, and are converged to about 5%, except beside narrow peaks and in dips. Those at the Fermi level are averaged over about 0.1 eV, so beside a steep edge they take in its tail.", "The rest of the states lies in shells that aren't named, such as most elements' outer s, or in no orbital, as between the atoms. Most metals' empty p shells aren't projected on, so their neighbours' counts and shares take in part of that weight.", "The d shell of Sc is wide enough to take in part of the neighbours' states, so its weight in the filled states and at the Fermi level can be too high.", "These states are calculated without spin–orbit coupling, which would split Hf 5d and Ir 5d."], "values": {"filled_shells": {"Sc 3d": {"electrons_per_atom": 1.8, "centre_eV": -3.26, "lower_mark_eV": -5.2, "upper_mark_eV": -1.3}, "Hf 5d": {"electrons_per_atom": 3.0, "centre_eV": -3.79, "lower_mark_eV": -5.5, "upper_mark_eV": -1.4}, "Ir 5d": {"electrons_per_atom": 8.1, "centre_eV": -3.37, "lower_mark_eV": -4.9, "upper_mark_eV": -2.0}}, "states_at_the_fermi_level_per_eV_per_atom": 0.51, "mean_states_per_eV_per_atom_in_ranges_from_the_fermi_level": {"−1.5 to 0 eV": 0.28, "−0.3 to 0 eV": 0.32, "0 to 0.3 eV": 0.56, "0 to 1.5 eV": 0.79}, "shares_at_the_fermi_level_percent": {"Ir 5d": 62, "Sc 3d": 17, "Hf 5d": 4, "the rest": 17}, "states_at_the_fermi_level_per_eV_per_atom_of_its_element": {"Sc 3d": 0.21, "Hf 5d": 0.27, "Ir 5d": 0.63}}, "structure": {"cell": {"a": 4.6, "b": 6.34, "c": 13.802}, "sites": [["Sc", "2a", 0, 0, 0], ["Sc", "4i", 0, 0, 0.3315], ["Sc", "4j", 0.5, 0, 0.1669], ["Hf", "2d", 0.5, 0, 0.5], ["Ir", "4h", 0, 0.2471, 0.5], ["Ir", "8l", 0, 0.2513, 0.1651]], "relaxed_in": "r²SCAN", "starting_structure": "a calculated one from the Alexandria database"}, "ground_state": {"method": "r²SCAN", "program": "our DFT code", "energy_above_hull_meV_per_atom": 7, "magnetic_order": "none"}, "notes_on_the_results": {"notes": ["Within 1.5 eV of the Fermi level the density of states, per eV and atom and averaged over about 0.1 eV, is highest (1.21) at the upper end of that range. Within 1.5 eV of the Fermi level it is lowest (0.11) at −0.40 eV.", "The remaining notes are on the crystal's structure and ground state.", "Another structure of this formula, one from Alexandria in space group Immm too, with much the same sites, lies 7 meV per atom below the crystal."]}, "run_times": {"this_property": ["Our DFT code, r²SCAN single point with density of states (12 atoms, 8×8×8 k-mesh, 15×15×15 k-mesh for the density of states): 67 s on 16 vCPUs (AMD EPYC)."]}}